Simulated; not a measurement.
{"formula": "BaDy2CuO5", "space_group": "Pnma", "property": "magnetic ordering temperature, exchange couplings and magnons", "method": {"name": "r²SCAN+U (U = 3 eV on Cu) fit to collinear orders' energies, with a classical Monte Carlo", "program": "Our DFT code and UppASD 6.0.2", "known_error": "Our tests had too few crystals with such spins to give its error."}, "notes": ["The couplings are from the energies of collinear orders, with the relaxed crystal held. 15 runs were made, in cells of up to 72 atoms. The k-meshes have 12 to 24 points.", "Without a U, this fit gave KCuF₃ five times its measured temperature, so with spins on Cu its temperatures may be far too high.", "The Curie–Weiss temperature is much rougher than an ordering temperature, and can have the wrong sign where couplings compete.", "A coupling's neighbours are the number of such pairs that an atom of its first site has, on average.", "With the same couplings, quantum spins S would have mean-field and Curie–Weiss temperatures (S + 1)/S times as large as these classical ones.", "With a U the couplings and magnons may still be too strong. Classical spins order too low, which can hide that in the temperature.", "The remaining notes are on the crystal's structure and ground state.", "Dy is calculated as trivalent, with its 4f electrons held in the core, so their moment and levels are left out. Its PAW file is pslibrary's, regenerated with an added f projector that was set by agreement with VASP.", "In our tests on ten oxides and oxychlorides of divalent Cu, the gap in r²SCAN with a U missed measured ones by 0.4 eV on average, and was from 1.0 too narrow to 0.4 too wide.", "r²SCAN+U can choose the wrong magnetic order, or give one to a crystal that really has none."], "caution": "Some of these results are doubtful; see the notes after them.", "values": {"neel_temperature_without_4f_moments_K": null, "mean_field_temperature_without_4f_moments_K": 27, "curie_weiss_temperature_without_4f_moments_K": -29, "model_keeps_the_order": true, "magnon_bandwidth_meV": 15, "mean_spins_with_what_they_induce_μB": {"Cu": 1.0}, "chief_couplings": [{"pair": "Cu–Cu", "distance_Å": 5.05, "neighbours": 4, "spins": "half opposed", "J_meV": 0.06}, {"pair": "Cu–Cu", "distance_Å": 5.66, "neighbours": 2, "spins": "opposed", "J_meV": -0.85}, {"pair": "Cu–Cu", "distance_Å": 6.31, "neighbours": 2, "spins": "half opposed", "J_meV": -0.4}, {"pair": "Cu–Cu", "distance_Å": 7.14, "neighbours": 2, "spins": "opposed", "J_meV": -0.03}, {"pair": "Cu–Cu", "distance_Å": 8.32, "neighbours": 4, "spins": "opposed", "J_meV": -1.31}]}, "structure": {"cell": {"a": 12.157, "b": 5.659, "c": 7.138}, "sites": [["Ba", "4c", 0.0952, 0.25, 0.0695], ["Dy", "4c", 0.2118, 0.25, 0.6155], ["Dy", "4c", 0.4259, 0.25, 0.8968], ["Cu", "4c", 0.3399, 0.25, 0.2858], ["O", "4c", 0.4, 0.25, 0.5813], ["O", "8d", 0.0676, 0.5067, 0.6642], ["O", "8d", 0.2276, 0.0044, 0.3557]], "relaxed_in": "r²SCAN+U (U = 3 eV on Cu)", "starting_structure": "a measured one from the Crystallography Open Database"}, "ground_state": {"method": "r²SCAN+U", "program": "our DFT code", "energy_above_hull_meV_per_atom": 0, "magnetic_order_without_4f_moments": "antiferromagnetic"}, "notes_on_the_results": {"notes": ["They are fitted to E = −Σ J e·e over pairs of unit vectors, so a positive J favours parallel spins. There are 7 couplings, out to 8.3 Å, which take in those of longer bonds. Of the couplings, 2 are too small to tell from none, and taken as none. The fit misses the energies by 0.03 meV per spin, where those energies span 7.3 meV per spin. The 4f spins of Dy are left out, since those electrons are held in the core. So these results are for the other spins alone. In the real crystal the 4f spins couple to those, which can change the order, its temperature and its magnons, most where the other spins' own couplings are weak.", "All of one atom's couplings add up to: Cu +6.99 meV. In such a sum each counts as positive where it favours this order. In the model, parallel spins lie 7.3 meV per spin above this order, with the structure held.", "In the model this order is stable against every small turn, so no spiral, canting or other order lies lower.", "In a classical Monte Carlo (UppASD) it orders at 17 K, against 27 K in mean field. In one direction the order has next to no stiffness, so the Monte Carlo's figure depends much on the shape of the sample that was simulated, and isn't given as a value.", "The magnons are from linear spin-wave theory without anisotropy, and long waves travel at 12 km/s in the fastest direction and 1.4 in the slowest. But the long waves depend too much on distant couplings for that to be given as a value."]}, "run_times": {"this_property": ["Our DFT code, r²SCAN+U single point, 15 runs (spin-polarised): from 19 s (36 atoms, 24 k-points) to 58 s (72 atoms, 16 k-points) on 16 vCPUs (AMD EPYC), summing to 9.0 min.", "UppASD, classical Heisenberg Monte Carlo temperature scan with the model's ground state and spin waves (8 spins and 56 couplings per cell, supercells of some thousands of spins): 38 s on 16 vCPUs (AMD EPYC).", "Together these used 2.6 vCPU-hours."]}}